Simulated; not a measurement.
{"formula": "MgNi3Zn2", "space_group": "P4/mmm", "property": "plasma frequency and Fermi velocity", "method": {"name": "r²SCAN", "program": "The DFT code and BoltzTraP2 26.3.1", "known_error": "In our tests on 28 metals, its plasma frequencies missed the measured ones by 13% in the median and were mostly too high, most of all in the magnets Fe and FeSn, at 1.7 and 2.6 times the measured."}, "notes": ["BoltzTraP2 interpolated the bands from 270 irreducible k-points. The sums over the Fermi surface are at 300 K, without spin–orbit coupling. The plasma frequency is Drude's, unscreened. All electrons are taken to have one mean free path λ, which isn't calculated. Correlations that make electrons heavier are left out."], "structure": {"cell": {"a": 2.788, "c": 9.463}, "sites": [["Mg", "1a", 0, 0, 0], ["Ni", "1d", 0.5, 0.5, 0.5], ["Ni", "2h", 0.5, 0.5, 0.187], ["Zn", "2g", 0, 0, 0.341]], "relaxed_in": "r²SCAN", "starting_structure": "a calculated one from the Alexandria database"}, "values": {"plasma_frequency_eV": 5.78, "rms_fermi_velocity_1e5_m_per_s": 7.52, "resistivity_times_mean_free_path_1e-16_ohm_m2": 11.6, "lowest_plasma_frequency_eV": 5.39, "highest_plasma_frequency_eV": 6.48, "resistivity_times_mean_free_path_along_best_axis_1e-16_ohm_m2": 9.27, "resistivity_times_mean_free_path_along_worst_axis_1e-16_ohm_m2": 13.2}, "ground_state": {"method": "r²SCAN", "program": "dft", "energy_above_hull_meV_per_atom": 36, "magnetic_order": "none"}, "notes_on_the_results": {"notes": ["The plasma frequency is 5.39 eV in the ab plane and 6.48 along c, with a root mean square of 5.78. On their own k-mesh, these sums have 0.28 states per eV and atom at the Fermi level.", "The resistivity times λ is 13.2 × 10⁻¹⁶ Ω m² in the ab plane and 9.27 along c, with a harmonic mean of 11.6."]}, "run_times": {"this_property": ["r²SCAN single point with band energies, 3 runs (6 atoms, 588 k-points): from 12 s (bands at 110 k-points) to 23 s (bands at 320 k-points) on 4 vCPUs (AMD EPYC), summing to 49 s.", "BoltzTraP2, band interpolation and Boltzmann transport, 2 runs (6 atoms, 9 bands): 14 s (110 irreducible k-points) and 14 s (270 irreducible k-points) on 4 vCPUs (AMD EPYC).", "Together these used 5.1 vCPU-minutes."]}}